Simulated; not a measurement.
{"formula": "La2RhAuCd4", "space_group": "Amm2", "property": "Mössbauer parameters", "of": {"nucleus": "197Au"}, "method": {"name": "r²SCAN", "program": "dft", "known_error": "Those of linear gold(I) were 11 to 38% too small, and those of square-planar gold(III) up to 1.9 mm/s off, most of all where the measured one is near zero."}, "notes": ["Spin–orbit coupling is left out, which can move the gradients at and beside Au. In our tests it moved some heavy elements' by next to nothing, and Bi's in Bi₂Se₃ by over half.", "The line was fitted to shifts from −1.47 to +2.45 mm/s, so one outside that range may be further off."], "values": {"sites": {"Au": {"isomer_shift_mm_per_s": null, "quadrupole_splitting_mm_per_s": 3.76, "Vzz_1e21_V_per_m2": 34.3, "asymmetry": 0.45, "Vzz_axis": "along c (towards a neighbouring La)"}}}, "structure": {"cell": {"a": 8.492, "b": 4.416, "c": 10.081}, "sites": [["La", "2a", 0, 0, 0], ["La", "2b", 0.5, 0, 0.1207], ["Rh", "2a", 0, 0, 0.2563], ["Au", "2b", 0.5, 0, 0.8305], ["Cd", "4c", 0.1972, 0, 0.7007], ["Cd", "4c", 0.2879, 0, 0.4072]], "relaxed_in": "r²SCAN", "starting_structure": "a calculated one from the Open Quantum Materials Database"}, "ground_state": {"method": "r²SCAN", "program": "dft", "energy_above_hull_meV_per_atom": 0, "magnetic_order": "none"}, "notes_on_the_results": {"notes": ["The parameters are for atoms at rest. Velocities are for the γ ray of 77.3 keV. The splitting has the sign of eQVzz, for the ground level's tabulated quadrupole moment Q of +547 mb (Stone, IAEA, INDC(NDS)-0833, 2021).", "At Au the isomer shift comes out as +6.01 mm/s.", "By Löwdin's projections in the DFT code, Au's d orbitals hold 9.66 electrons, and dxy + dx²−y² − (dxz + dyz)/2 − dz² is +0.05, with z along the axis of Vzz. These counts move charge from anions to cations, so they compare only between sites with like neighbours, and to about 0.03 electron. A positive imbalance makes Vzz more positive, but uneven p orbitals, which aren't counted, often outweigh it.", "The isomer shift is against a source in Pt, from the density at the nucleus by a straight line that is fitted to the measured shifts of 12 sites. It misses those by nearly a fifth of their range, so the shift isn't given as a value."]}, "run_times": {"this_property": ["r²SCAN single point with electric field gradients (8 atoms, 2,240 k-points): 55 s on 16 vCPUs (Intel Xeon).", "r²SCAN single point with electric field gradients on a coarser k-mesh as a check (8 atoms, 1,024 k-points): 2.9 min on 4 vCPUs (Intel Xeon).", "r²SCAN single point (8 atoms, 480 k-points): 71 s on 4 vCPUs (Intel Xeon).", "Together these used 31 vCPU-minutes."]}}